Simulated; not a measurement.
{"formula": "MnAu2Zn", "space_group": "P4/mmm", "property": "orbital make-up of the electronic states", "method": {"name": "r²SCAN, with Löwdin's projections of the states", "program": "our DFT code", "known_error": "In our tests on 61 crystals, our DFT code and VASP agreed within 0.05 eV on a centre and 1 point on a share nine times in ten, but another choice of orbitals often changes a share by 10 to 60% of itself, and typically moves a centre by 0.1 eV, or by 0.3 for an early metal's d and 0.7 for a metal's p."}, "notes": ["Our DFT code projects the states on free atoms' orbitals, made orthogonal by Löwdin's method, and our own script averages over energy, so counts and shares are approximate.", "A shell's centre is the mean energy of the middle 80% of its filled states, over all its element's atoms, and its marks are the means around their 10% and 90% points. Its count includes its share of the bonds, so a formally empty shell has one too.", "In our tests against measurement (in arXiv:1505.05245 and arXiv:2007.11150), r²SCAN put the d states of Zn and Cd 1.6 to 3.2 eV too high.", "Energies are from the Fermi level, and states are counted down to −12 eV, or −17 for Zn 3d. A shell may have gaps between its marks, so its centre is a mean and needn't be a level. Weight in a distant band can pull a mark far out, and the centre too.", "Densities of states are of both spins, and are converged to about 5%, except beside narrow peaks and in dips. Those at the Fermi level are averaged over about 0.1 eV, so beside a steep edge they take in its tail.", "These states are calculated without spin–orbit coupling, which would split Au 5d.", "The remaining notes are on the crystal's structure and ground state.", "r²SCAN can give a metal moments that are too large, or that the real one lacks, and can choose the wrong order."], "caution": "Some of these results are doubtful; see the notes after them.", "structure": {"cell": {"a": 4.35, "c": 3.39}, "sites": [["Mn", "1a", 0, 0, 0], ["Au", "2e", 0, 0.5, 0.5], ["Zn", "1c", 0.5, 0.5, 0]], "relaxed_in": "r²SCAN", "starting_structure": "a calculated one from the Alexandria database"}, "values": {"filled_shells": {"Mn 3d": {"electrons_per_atom": 5.5, "centre_eV": -3.4, "lower_mark_eV": -5.7, "upper_mark_eV": -1.9}, "Au 5d": {"electrons_per_atom": 9.7, "centre_eV": -5.06, "lower_mark_eV": -6.7, "upper_mark_eV": -3.4}, "Zn 3d": {"electrons_per_atom": 10.0, "centre_eV": -7.69, "lower_mark_eV": -8.0, "upper_mark_eV": -6.6}}, "states_at_the_fermi_level_per_eV_per_atom": 0.29, "mean_states_per_eV_per_atom_in_ranges_from_the_fermi_level": {"−1.5 to 0 eV": 0.33, "−0.3 to 0 eV": 0.3, "0 to 0.3 eV": 0.29, "0 to 1.5 eV": 0.38}, "shares_at_the_fermi_level_percent": {"Mn 3d": 26, "Au 5d": 11, "the rest": 63}, "states_at_the_fermi_level_per_eV_per_atom_of_its_element": {"Mn 3d": 0.3, "Au 5d": 0.063, "Zn 3d": 0.005}}, "ground_state": {"method": "r²SCAN", "program": "our DFT code", "energy_above_hull_meV_per_atom": 1, "magnetic_order": "antiferromagnetic"}, "notes_on_the_results": {"notes": ["Within 1.5 eV of the Fermi level the density of states, per eV and atom and averaged over about 0.1 eV, is highest (0.59) at +1.35 eV. Within 1.5 eV of the Fermi level it is lowest (0.29) at the Fermi level.", "The rest of the states lies in shells that aren't named, such as most elements' outer s, or in no orbital, as between the atoms. At the Fermi level it is so large that the named shells are a poor description. Most metals' empty p shells aren't projected on, so their neighbours' counts and shares take in part of that weight."]}, "run_times": {"this_property": ["Our DFT code, r²SCAN single point with density of states (8 atoms, 396 k-points, 2,299-point k-mesh for the density of states, spin-polarised): 70 s on 16 vCPUs (Intel Xeon)."]}}